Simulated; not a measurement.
{"formula": "Pd5AuAs2", "space_group": "Immm", "property": "electric field gradients and quadrupole couplings", "method": {"name": "r²SCAN", "program": "dft", "known_error": "These runs use's own PAW data, which differ from the ground state's."}, "notes": ["The gradients are for atoms at rest. Vzz is the tensor's principal value of largest size. A coupling is the size of eQVzz/h, for the isotope's tabulated quadrupole moment Q (Stone, IAEA, INDC(NDS)-0833, 2021). A site's number counts its element's sites in the structure's order.", "Spin–orbit coupling is left out, which can move the gradients at and beside Au. In our tests it moved some heavy elements' by next to nothing, and Bi's in Bi₂Se₃ by over half."], "caution": "Some of these results are doubtful; see the notes after them.", "values": {"sites": {"Pd1": {"Vzz_1e21_V_per_m2": null}, "Pd2": {"Vzz_1e21_V_per_m2": null}, "Au": {"Vzz_1e21_V_per_m2": 9.85, "asymmetry": 0.63, "Vzz_axis": "along c", "isotope": "197Au", "quadrupole_coupling_size_MHz": 130, "highest_NQR_line_MHz": 69.3}, "As": {"Vzz_1e21_V_per_m2": -8.66, "asymmetry": 0.64, "isotope": "75As", "quadrupole_coupling_size_MHz": 65.1, "highest_NQR_line_MHz": 34.7}}}, "structure": {"cell": {"a": 3.668, "b": 5.991, "c": 12.011}, "sites": [["Pd", "2a", 0, 0, 0], ["Pd", "8l", 0, 0.2495, 0.368], ["Au", "2d", 0.5, 0, 0.5], ["As", "4i", 0, 0, 0.205]], "relaxed_in": "r²SCAN", "starting_structure": "a calculated one from the Alexandria database"}, "ground_state": {"method": "r²SCAN", "program": "dft", "energy_above_hull_meV_per_atom": 42, "magnetic_order": "none"}, "notes_on_the_results": {"notes": ["In 10²¹ V/m², Vzz comes out as +5.75 (asymmetry 0.73) at Pd1 and −1.91 (asymmetry 0.48) at Pd2. That isn't given as a value, since it's what is left of large parts that cancel, on which our codes have disagreed.", "By Löwdin's projections in the DFT code, Au's d orbitals hold 9.76 electrons, and dxy + dx²−y² − (dxz + dyz)/2 − dz² is 0.00, with z along the axis of Vzz. These counts move charge from anions to cations, so they compare only between sites with like neighbours, and to about 0.03 electron. A positive imbalance makes Vzz more positive, but uneven p orbitals, which aren't counted, often outweigh it.", "The gradient at Au is less sure than the known error says. Those of linear gold(I) were 11 to 38% too small, and those of square-planar gold(III) up to 1.9 mm/s off, most of all where the measured one is near zero.", "At As, a coarser mesh of k-points may change the gradient by up to a quarter, or by 0.04 × 10²¹ V/m² where it is small.", "The remaining notes are on the crystal's structure and ground state.", "The crystal's relaxation moved far from the starting structure."]}, "run_times": {"this_property": ["r²SCAN single point with electric field gradients (8 atoms, 3,000 k-points): 98 s on 4 vCPUs (Intel Xeon).", "r²SCAN single point with electric field gradients on a coarser k-mesh as a check (8 atoms, 1,536 k-points): 3.2 min on 4 vCPUs (Intel Xeon).", "r²SCAN single point (8 atoms, 648 k-points): 34 s on 4 vCPUs (AMD EPYC).", "Together these used 22 vCPU-minutes."]}}